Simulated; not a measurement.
{"formula": "Mg2FeIrGe2", "space_group": "Ibam", "property": "Mössbauer parameters", "of": {"nucleus": "193Ir"}, "method": {"name": "r²SCAN", "program": "dft", "known_error": "These runs use the DFT code's usual PAW data, as the ground state did."}, "notes": ["The hyperfine field rests on the calculated magnetic order, leaves out its orbital and dipolar parts, which can be as large, and isn't given as a value. It has hardly been tested at this nucleus, and may be several times off.", "Spin–orbit coupling is left out, which can move the gradients at and beside Ir. In our tests it moved some heavy elements' by next to nothing, and Bi's in Bi₂Se₃ by over half.", "The gradients are those of the magnetic state, whose order, uneven filling of the orbitals or slight distortion can give a site a gradient or an asymmetry that the structure's symmetry forbids.", "The remaining notes are on the crystal's structure and ground state.", "r²SCAN puts the magnetic metals Cr, Fe and Co too low in energy beside many of their compounds, so one that has been made can seem unstable, most of all where that element is among its competing phases.", "r²SCAN can give a metal moments that are too large, or that the real one lacks, and can choose the wrong order."], "values": {"sites": {"Ir": {"isomer_shift_mm_per_s": -0.62, "quadrupole_splitting_mm_per_s": 0.93, "Vzz_1e21_V_per_m2": 5.99, "asymmetry": 0.25, "Vzz_axis": "along b", "contact_hyperfine_field_T": null}}}, "structure": {"cell": {"a": 5.532, "b": 12.602, "c": 5.73}, "sites": [["Mg", "8j", 0.2382, 0.3383, 0], ["Fe", "4a", 0, 0, 0.25], ["Ir", "4b", 0.5, 0, 0.25], ["Ge", "8j", 0.2371, 0.1212, 0]], "relaxed_in": "r²SCAN", "starting_structure": "a calculated one from the Alexandria database"}, "ground_state": {"method": "r²SCAN", "program": "dft", "energy_above_hull_meV_per_atom": 76, "magnetic_order": "antiferromagnetic"}, "notes_on_the_results": {"notes": ["The parameters are for atoms at rest. Velocities are for the γ ray of 73 keV. The splitting has the sign of eQVzz, for the ground level's tabulated quadrupole moment Q of +751 mb (Stone, IAEA, INDC(NDS)-0833, 2021).", "At Ir the calculation gives a contact hyperfine field of zero.", "By Löwdin's projections in the DFT code, Ir's d orbitals hold 8.28 electrons, and dxy + dx²−y² − (dxz + dyz)/2 − dz² is −0.11, with z along the axis of Vzz. These counts move charge from anions to cations, so they compare only between sites with like neighbours, and to about 0.03 electron. A positive imbalance makes Vzz more positive, but uneven p orbitals, which aren't counted, often outweigh it.", "The isomer shift is against Ir metal, from the density at the nucleus by a straight line that is fitted to the measured shifts of 7 sites. So few sites make the known error itself unsure, and five of them are complex ions, which we calculated in salts of our own choice."]}, "run_times": {"this_property": ["r²SCAN single point with electric field gradients (24 atoms, 480 k-points, spin-polarised): 5.9 min on 16 vCPUs (Intel Xeon).", "r²SCAN single point with electric field gradients on a coarser k-mesh as a check (24 atoms, 240 k-points, spin-polarised): 2.9 min on 16 vCPUs (Intel Xeon).", "r²SCAN single point (24 atoms, 240 k-points, spin-polarised): 1.7 min on 16 vCPUs (AMD EPYC).", "Together these used 2.8 vCPU-hours."]}}